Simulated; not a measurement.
{"formula": "LaAu2Ge2", "space_group": "I4/mmm", "property": "the elastic constants, and the bulk, shear and Young's moduli, in a hybrid", "method": {"name": "small strains in a hybrid, starting from the crystal as relaxed in HSEsol", "program": "dft", "run_in": "HSEsol", "as_run": ["The DFT code strained the relaxed crystal in HSEsol. Its stresses are corrected for a coarse k-mesh by runs of r²SCAN. r²SCAN has next to no gap there, so a second coarse mesh checks that correction."], "in_general": "The crystal is strained slightly along each independent direction, in the hybrid that relaxed it and its own magnetic order. Each cell's atoms are relaxed on a coarse k-mesh, and r²SCAN's change of stress on a fine one corrects for that, except in a magnetic or correlated insulator, or where a strain nearly closes r²SCAN's gap. The moduli are Hill's means at 0 K. The DFT code relaxes the crystal and each strained cell's atoms, and gives the stresses. Our own scripts combine them and fit the constants.", "caveats": ["Those differ slightly, which adds to the error of any difference between the runs, and can by itself fail a check."]}, "structure": {"cell": {"a": 4.43, "c": 10.345}, "sites": [["La", "2a", 0, 0, 0], ["Au", "4d", 0, 0.5, 0.25], ["Ge", "4e", 0, 0, 0.3814]], "relaxed_in": "HSEsol", "starting_structure": "a calculated one from the Alexandria database"}, "values": {"bulk_modulus_in_GPa": 108, "shear_modulus_in_GPa": 45, "Young's_modulus_in_GPa": 118}, "notes_on_the_results": {"notes": ["The DFT code strained the relaxed crystal in HSEsol. Its stresses are corrected for a coarse k-mesh by runs of r²SCAN. r²SCAN has next to no gap there, so a second coarse mesh checks that correction.", "Elastic constants in GPa (atoms relaxed under strains of about 2%, x along a and y in the plane of a and b): C₁₁ = 170, C₁₂ = 47.7, C₁₃ = 93.7, C₃₃ = 170, C₄₄ = 60.1, C₆₆ = 27.5.", "A polycrystal, by Hill's mean: bulk modulus 108 GPa, shear modulus 44.8 GPa, Young's modulus 118 GPa, Poisson's ratio 0.32.", "With 243 k-points on the coarse mesh in place of 147, the bulk and shear moduli are 109 and 46.3 GPa, and single strains' stiffnesses move by up to 11%.", "Held at HSEsol's lattice and not its own, and with its atoms relaxed, r²SCAN gives a bulk modulus of 117 GPa and a shear modulus of 42.3 GPa."], "on_the_method": {"caveats": ["With 243 k-points on the coarse mesh in place of 147, the bulk and shear moduli are 109 and 46.3 GPa, and single strains' stiffnesses move by up to 11%."]}}, "run_times": {"this_calculation": ["r²SCAN relaxation in a fixed cell for the elastic constants, 5 runs (5 atoms, 15×15×15 k-mesh): from 29 s (3 steps) to 5.2 min (7 steps) on 16 vCPUs, summing to 10 min.", "HSEsol relaxation in a fixed cell for the elastic constants, 4 runs (5 atoms, 147 k-points): from 43 s (1 step) to 1.7 h (4 steps) on 16 vCPUs, summing to 1.8 h.", "r²SCAN single point for the elastic constants, 8 runs (5 atoms): from 4 s (147 k-points) to 6 s (243 k-points) on 4 vCPUs (AMD EPYC), summing to 41 s.", "r²SCAN single point for the elastic constants, 4 runs (5 atoms, 15×15×15 k-mesh): 13 to 19 s each on 16 vCPUs (AMD EPYC), summing to 64 s.", "HSEsol single point for the elastic constants, 4 runs (5 atoms, 243 k-points): 59 s to 1.9 min each on 16 vCPUs (AMD EPYC), summing to 5.4 min.", "Together these used 34 vCPU-hours."]}}